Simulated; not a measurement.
{"formula": "RbVOF3", "space_group": "Pbam", "property": "a calculation that gave no result", "of": {"calculation": "magnetocrystalline anisotropy", "settings": {"functional": "r2SCAN", "self-consistent": false}}, "method": {"name": "magnetocrystalline anisotropy, for the crystal as relaxed in r²SCAN+U (U = 1 eV on V)", "program": "dft"}, "notes": ["The remaining notes are on the crystal's structure and ground state.", "In our tests on five chlorides and bromides, the gap in r²SCAN with a U was up to 1.5 eV too narrow. We have tested no fluoride, whose gap may be several eV too narrow.", "r²SCAN+U can choose the wrong magnetic order, or give one to a crystal that really has none.", "A U can give moments to a compound with one d electron that really has none, as it does the metal SrVO₃, and VO₂, whose ions really pair."], "structure": {"cell": {"a": 8.601, "b": 11.533, "c": 3.88}, "sites": [["Rb", "4g", 0.0101, 0.2191, 0], ["V", "4h", 0.1928, 0.4827, 0.5], ["O", "4h", 0.1564, 0.0637, 0.5], ["F", "4g", 0.1656, 0.4658, 0], ["F", "4h", 0.0322, 0.6035, 0.5], ["F", "4h", 0.234, 0.8291, 0.5]], "relaxed_in": "r²SCAN+U (U = 1 eV on V)", "starting_structure": "a measured one from the Crystallography Open Database"}, "ground_state": {"method": "r²SCAN+U", "program": "dft", "energy_above_hull_meV_per_atom": 2, "magnetic_order": "antiferromagnetic"}, "notes_on_the_results": {"notes": ["The anisotropy is not settled, since second variation couldn't be solved, and self-consistent runs alone aren't made for an order of so low a symmetry. The finest k-mesh has 12 points, with a smearing of 0.05 eV."]}, "run_times": {"this_calculation": ["r²SCAN single point with force-theorem magnetic anisotropy, stopped by an error (48 atoms, 12 k-points, spin-polarised): 98 s on 16 vCPUs (AMD EPYC).", "r²SCAN single point (48 atoms, 12 k-points, spin-polarised): 33 s on 16 vCPUs (AMD EPYC).", "pymatgen, Ewald sums of magnetic dipoles: 1 s on 4 vCPUs (AMD EPYC).", "Together these used 35 vCPU-minutes."]}}